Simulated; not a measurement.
{"series": "A molecule parts over two of the surface's atoms (the etchant: HX; the proton's relay: none; the surface: bare tetragonal SrTiO₃(001), SrO-ended; the earlier steps: 1 × HX on one O; the atoms to which its halves are drawn: Sr and OH)", "what_changes": "the halogen X", "about": "These values are gathered from the members' own records, and the series may have further members that aren't given here. A pair of members is compared in the methods that have both. The methods disagree on it if two put it in opposite orders, each by more than any stated margin, and it's otherwise too close to tell if one is within that margin. Signs are counted likewise. A percentage is null where the mean size is within the margin. Agreement between methods doesn't show that they're right.", "quantities": [{"quantity": "the largest rise on the whole way from the reactants to the products, any desorption included, in eV", "methods_and_checks": ["Plane-wave PAW DFT on slabs in the DFT code, with no zero-point terms. A learned potential proposed the structures, r²SCAN+rVV10 converged them, and any other method is a single point on those. This sort of step hasn't been checked against measurements. Where 17 saddles from the same search were set against experiments, mostly for small molecules on silicon and metals, r²SCAN+rVV10's energy from the gas was off by 0.38 eV on average (70% of their mean size), and too low in 16. RPBE has no dispersion term, so can put a state that dispersion binds, as it does a large adsorbed molecule, far too high. The methods' agreement is therefore also counted without it."], "members": [{"member": "F", "note": "Only a later part of the step has a saddle. Its path starts after some of the surface's atoms have changed their bonds, whose barrier wasn't calculated."}, {"member": "Cl", "note": "Its own record lists a doubt. Its path starts after some of the surface's atoms have changed their bonds, whose barrier wasn't calculated.", "r²SCAN+rVV10": 1.1, "HSE06-D3(BJ)": 1.04, "rev-vdW-DF2": 0.98, "RPBE": 0.59, "ωB97M-V": 1.03}, {"member": "Br", "note": "No saddle was found. Its own record lists a doubt. Its path starts with one bond already parted, for which no saddle was located.", "r²SCAN+rVV10": 1.13, "HSE06-D3(BJ)": 1.07, "rev-vdW-DF2": 1.01, "RPBE": 0.6, "ωB97M-V": 1.05}], "agreement": {"margin": 0.03, "all methods but RPBE": {"on_each_member's_sign": {"agree": 2, "disagree": 0}, "on_each_pair's_order": {"agree": 0, "disagree": 0, "too_close_to_tell": 1}}, "all methods": {"on_each_member's_sign": {"agree": 2, "disagree": 0}, "on_each_pair's_order": {"agree": 0, "disagree": 0, "too_close_to_tell": 1}}, "HSE06-D3(BJ) against r²SCAN+rVV10": {"on_each_member's_sign": {"agree": 2, "disagree": 0}, "on_each_pair's_order": {"agree": 0, "disagree": 0, "too_close_to_tell": 1}, "mean_difference": -0.06, "mean_absolute_difference_as_percent_of_the_mean_size": 5.4, "mean_absolute_difference_in_changes_between_members_as_percent_of_their_mean_size": null}, "rev-vdW-DF2 against r²SCAN+rVV10": {"on_each_member's_sign": {"agree": 2, "disagree": 0}, "on_each_pair's_order": {"agree": 0, "disagree": 0, "too_close_to_tell": 1}, "mean_difference": -0.12, "mean_absolute_difference_as_percent_of_the_mean_size": 10.8, "mean_absolute_difference_in_changes_between_members_as_percent_of_their_mean_size": null}, "ωB97M-V against r²SCAN+rVV10": {"on_each_member's_sign": {"agree": 2, "disagree": 0}, "on_each_pair's_order": {"agree": 0, "disagree": 0, "too_close_to_tell": 1}, "mean_difference": -0.075, "mean_absolute_difference_as_percent_of_the_mean_size": 6.7, "mean_absolute_difference_in_changes_between_members_as_percent_of_their_mean_size": null}, "RPBE against r²SCAN+rVV10": {"on_each_member's_sign": {"agree": 2, "disagree": 0}, "on_each_pair's_order": {"agree": 0, "disagree": 0, "too_close_to_tell": 1}, "mean_difference": -0.52, "mean_absolute_difference_as_percent_of_the_mean_size": 46.6, "mean_absolute_difference_in_changes_between_members_as_percent_of_their_mean_size": null}}}, {"quantity": "the adsorption energy, in eV", "methods_and_checks": ["Plane-wave PAW DFT on slabs in the DFT code, with no zero-point terms. A learned potential proposed the structures, r²SCAN+rVV10 converged them, and any other method is a single point on those. This sort of step hasn't been checked against measurements. Where 17 saddles from the same search were set against experiments, mostly for small molecules on silicon and metals, r²SCAN+rVV10's energy from the gas was off by 0.38 eV on average (70% of their mean size), and too low in 16. RPBE has no dispersion term, so can put a state that dispersion binds, as it does a large adsorbed molecule, far too high. The methods' agreement is therefore also counted without it."], "members": [{"member": "F", "note": "Its own record lists a doubt. Its path starts with one bond already parted, for which no saddle was located. Its path starts after some of the surface's atoms have changed their bonds, whose barrier wasn't calculated.", "HSE06-D3(BJ)": -1.18, "rev-vdW-DF2": -1.12, "RPBE": -0.98, "ωB97M-V": -1.13}, {"member": "Cl", "note": "Its own record lists a doubt. Its path starts after some of the surface's atoms have changed their bonds, whose barrier wasn't calculated.", "HSE06-D3(BJ)": -0.72, "rev-vdW-DF2": -0.67, "RPBE": -0.5, "ωB97M-V": -0.56}]}, {"quantity": "the reaction energy, in eV", "methods_and_checks": ["Plane-wave PAW DFT on slabs in the DFT code, with no zero-point terms. A learned potential proposed the structures, r²SCAN+rVV10 converged them, and any other method is a single point on those. This sort of step hasn't been checked against measurements. Where 17 saddles from the same search were set against experiments, mostly for small molecules on silicon and metals, r²SCAN+rVV10's energy from the gas was off by 0.38 eV on average (70% of their mean size), and too low in 16. RPBE has no dispersion term, so can put a state that dispersion binds, as it does a large adsorbed molecule, far too high. The methods' agreement is therefore also counted without it."], "members": [{"member": "F", "note": "Its own record lists a doubt. Its path starts after some of the surface's atoms have changed their bonds, whose barrier wasn't calculated.", "r²SCAN+rVV10": -0.42, "HSE06-D3(BJ)": -0.33, "rev-vdW-DF2": -0.42, "RPBE": -0.64, "ωB97M-V": -0.4}, {"member": "Cl", "note": "Its own record lists a doubt. Its path starts after some of the surface's atoms have changed their bonds, whose barrier wasn't calculated.", "r²SCAN+rVV10": -0.93, "HSE06-D3(BJ)": -1.04, "rev-vdW-DF2": -0.9, "RPBE": -1.11, "ωB97M-V": -0.96}, {"member": "Br", "note": "Its own record lists a doubt.", "r²SCAN+rVV10": -1.05, "HSE06-D3(BJ)": -1.24, "rev-vdW-DF2": -0.98, "RPBE": -1.16, "ωB97M-V": -1.1}], "agreement": {"margin": 0.03, "all methods but RPBE": {"on_each_member's_sign": {"agree": 3, "disagree": 0}, "on_each_pair's_order": {"agree": 3, "disagree": 0}}, "all methods": {"on_each_member's_sign": {"agree": 3, "disagree": 0}, "on_each_pair's_order": {"agree": 3, "disagree": 0}}, "HSE06-D3(BJ) against r²SCAN+rVV10": {"on_each_member's_sign": {"agree": 3, "disagree": 0}, "on_each_pair's_order": {"agree": 3, "disagree": 0}, "mean_difference": -0.07, "mean_absolute_difference_as_percent_of_the_mean_size": 16.2, "mean_absolute_difference_in_changes_between_members_as_percent_of_their_mean_size": 44.4}, "rev-vdW-DF2 against r²SCAN+rVV10": {"on_each_member's_sign": {"agree": 3, "disagree": 0}, "on_each_pair's_order": {"agree": 3, "disagree": 0}, "mean_difference": 0.0333, "mean_absolute_difference_as_percent_of_the_mean_size": 4.2, "mean_absolute_difference_in_changes_between_members_as_percent_of_their_mean_size": 11.1}, "ωB97M-V against r²SCAN+rVV10": {"on_each_member's_sign": {"agree": 3, "disagree": 0}, "on_each_pair's_order": {"agree": 3, "disagree": 0}, "mean_difference": -0.02, "mean_absolute_difference_as_percent_of_the_mean_size": 4.2, "mean_absolute_difference_in_changes_between_members_as_percent_of_their_mean_size": 11.1}, "RPBE against r²SCAN+rVV10": {"on_each_member's_sign": {"agree": 3, "disagree": 0}, "on_each_pair's_order": {"agree": 3, "disagree": 0}, "mean_difference": -0.17, "mean_absolute_difference_as_percent_of_the_mean_size": 21.2, "mean_absolute_difference_in_changes_between_members_as_percent_of_their_mean_size": 17.5}}}]}